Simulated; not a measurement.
{"formula": "NiAuGa4", "space_group": "P4/mmm", "property": "relaxed structure and formation energy", "method": {"name": "r²SCAN", "program": "our DFT code", "known_error": "On alloys and other crystals with few anions or none in our tests, it missed measured formation enthalpies by 0.05 eV per atom and volumes by 1.5% on average. Its competing phases and elements may have used one too. Put on one zero, their energies agreed within 0.13 meV per atom in nine of ten, but about one magnetic run in fifty ended in another state."}, "notes": ["A learned potential took the relaxation's first steps, and DFT finished it. No distortion of lower symmetry was looked for, except any that an order of spins or orbitals brings, so the crystal may be unstable against one.", "The values with spin–orbit coupling rest on a further run, with no atom moved. All the others leave it out. In our tests on six compounds, our DFT code and VASP differed by 0.01 eV per atom on average in the coupling's effect on the formation energy.", "The hull is built from a list of measured and predicted phases of these elements, in the same method. Most of those were relaxed by a learned potential and then loosely by DFT, which in a few left the potential's cell as it was.", "In our tests the cohesive energies of 22 transition metals missed by 0.4 eV per atom on average, and a compound carries its elements' errors in proportion.", "The states at the Fermi level are averaged over about 0.1 eV.", "The formation energy is relative to ferromagnetic fcc Ni, fcc Au and α-Ga.", "Our list of phases has no other structure of this formula, so none was compared."], "structure": {"cell": {"a": 4.008, "c": 6.237}, "sites": [["Ni", "1a", 0, 0, 0], ["Au", "1d", 0.5, 0.5, 0.5], ["Ga", "4i", 0, 0.5, 0.2188]], "relaxed_in": "r²SCAN", "before_relaxation": {"source": "a calculated one from the Alexandria database", "space_group": "P4/mmm", "cell": {"a": 4.093, "c": 6.273}, "sites": [["Ni", "1a", 0, 0, 0], ["Au", "1d", 0.5, 0.5, 0.5], ["Ga", "4i", 0, 0.5, 0.22]]}}, "values": {"formation_energy_eV_per_atom": -0.287, "energy_above_hull_meV_per_atom": 9, "cohesive_energy_eV_per_atom": 3.53, "band_gap_eV": 0.0, "states_at_fermi_level_per_eV_per_atom": 0.32, "unenhanced_sommerfeld_coefficient_mJ_per_K2_per_mol_of_atoms": 0.76, "density_g_per_cm3": 8.86, "volume_Å3_per_atom": 16.7, "magnetic_order": "none", "formation_energy_with_spin_orbit_eV_per_atom": -0.298, "band_gap_with_spin_orbit_eV": 0.0, "states_at_fermi_level_with_spin_orbit_per_eV_per_atom": 0.31, "dimensions_of_bonding": 3, "is_polar": false, "nearest_neighbours_Å": {"Ni–Ga": 2.42, "Au–Ga": 2.66}, "neighbours": {"Ni": "8 Ga at 2.42 Å [cube]", "Au": "8 Ga at 2.66 Å [distorted cube]", "Ga": "2 Ni at 2.42 Å, 2 Au at 2.66 Å and 5 Ga (1 at 2.73 and 4 at 2.83 Å)"}, "lowest_mixture_of_other_formulas": [{"formula": "AuGa2", "space_group": "Fm-3m", "share_of_atoms": 0.5, "formation_energy_eV_per_atom": -0.225, "structure_is_from": "the Materials Project"}, {"formula": "Ni3Ga7", "space_group": "R-3m", "share_of_atoms": 0.333, "formation_energy_eV_per_atom": -0.337, "structure_is_from": "our own calculations"}, {"formula": "Ni2Ga3", "space_group": "P-3m1", "share_of_atoms": 0.167, "formation_energy_eV_per_atom": -0.426, "structure_is_from": "the Materials Project"}], "energy_above_that_mixture_meV_per_atom": 9}, "notes_on_the_results": {"notes": ["The relaxed crystal is itself among the listed phases, one from Alexandria.", "No lower state came from starting with parallel or opposed spins."]}, "run_times": {"relaxation_and_ground_state": ["The learned potential PET-OMat, first guess at the structure, which DFT may not use (6 atoms): 7 s on 4 vCPUs (AMD EPYC).", "Our DFT code, r²SCAN single point, 11 runs: from 7 s (6 atoms, 288 k-points, light settings) to 24 s (12 atoms, 144 k-points, spin-polarised, light settings) on 4 vCPUs (AMD EPYC), summing to 2.8 min.", "Our DFT code, r²SCAN relaxation (6 atoms, 384 k-points, 5 steps): 15 s on 4 vCPUs (AMD EPYC).", "Our DFT code, r²SCAN single point with band energies (6 atoms, 490 k-points, bands at 209 k-points): 14 s on 4 vCPUs (AMD EPYC).", "Our DFT code, r²SCAN single point with density of states (6 atoms, 245 k-points, 1,960-point k-mesh for the density of states): 11 s on 4 vCPUs (AMD EPYC).", "Our DFT code, r²SCAN+SOC single point with density of states (6 atoms, 245 k-points, 1,960-point k-mesh for the density of states): 16 s on 16 vCPUs (AMD EPYC).", "Together these used 18 vCPU-minutes."]}}